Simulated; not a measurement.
{"formula": "KCe(CO3)2", "space_group": "C2/c", "property": "effective masses", "method": {"name": "r²SCAN+U without spin–orbit coupling or phonons, as the bare bands' conductivity masses, averaged over each edge's carriers at 300 K", "program": "The DFT code and BoltzTraP2 26.3.1"}, "notes": ["A carrier's mass is the harmonic mean over directions.", "The distance to the next band is the least at one k-point, among the states within 0.1 eV of the edge.", "A density-of-states mass is that of one band with both spins which would hold as many carriers.", "The moments are held in their order, which a real crystal may have lost at 300 K. Another order, even of nearly the same energy, can halve or double a heavy mass.", "Values are capped at 50 mₑ. A heavier mass is only rough, and the interpolation's noise can make it far too light.", "These masses can depend strongly on the U, and with the same U two codes differed by a quarter in one of our tests. Real carriers in such a crystal may hop as small polarons, which are left out.", "Coordinates of k are in the reciprocal axes of the conventional cell.", "The remaining notes are on the crystal's structure and ground state.", "In our tests on UO₂, CeO₂ and CeF₃, the gap in r²SCAN+U was about 1 to 3 eV too narrow (against the measured gaps in Chen and Kaltsoyannis, J. Phys. Chem. C 126, 11426, 2022; Lukens et al., Chemical Science, 2023; and Itoh et al., Journal of Luminescence, 2009).", "r²SCAN+U can choose the wrong magnetic order, or give one to a crystal that really has none."], "caution": "Some of these results are doubtful; see the notes after them.", "values": {"electron_mass_mₑ": 47, "electron_masses_by_direction_mₑ": {"along [101]": 27, "along b": "over 50", "at 13° from [10−1]": "over 50"}, "electron_density_of_states_mass_mₑ": 19, "effective_density_of_conduction_states_at_300_K_per_cm3": 2.1e+21, "conduction_bottom_at": "near k = (0.44, 0, −0.57)", "distance_to_the_next_conduction_band_of_its_spin_eV": 0.0, "distance_to_the_conduction_bottom_of_the_other_spin_eV": 0.75, "hole_mass_mₑ": "over 50", "hole_masses_by_direction_mₑ": {"along c": "over 50", "along b": "over 50", "normal to the bc plane": "over 50"}, "hole_density_of_states_mass_mₑ": 30, "effective_density_of_valence_states_at_300_K_per_cm3": 4.2e+21, "valence_top_at": "Γ", "distance_to_the_next_valence_band_of_its_spin_eV": 0.0, "distance_to_the_valence_top_of_the_other_spin_eV": 2.12}, "structure": {"cell": {"a": 8.666, "b": 9.926, "c": 7.073, "beta": 111.35}, "sites": [["K", "4e", 0, 0.1309, 0.25], ["Ce", "4e", 0, 0.6044, 0.25], ["C", "8f", 0.2369, 0.3827, 0.2695], ["O", "8f", 0.0946, 0.3855, 0.1187], ["O", "8f", 0.1717, 0.2215, 0.6994], ["O", "8f", 0.2234, 0.0145, 0.6138]], "relaxed_in": "r²SCAN+U (U = 1 eV on Ce)", "starting_structure": "a calculated one from the Alexandria database"}, "ground_state": {"method": "r²SCAN+U", "program": "dft", "energy_above_hull_meV_per_atom": 0, "magnetic_order": "ferromagnetic", "kind_of_order_is_decided_in_this_method": false}, "notes_on_the_results": {"notes": ["Electrons, whose edge lies at a point near k = (0.44, 0, −0.57): 27.2 mₑ along [101], 55 along b and 110 at 13° from [10−1], with a harmonic mean of 46.8. Their density-of-states mass, that of one band with both spins which would hold as many carriers as all their valleys do, is 19.0 mₑ. At the edge's own wavevector, the next band of its spin lies 0.06 eV higher. Among the states within 0.1 eV of the edge, that vertical distance falls to zero. The other spin's edge lies about 0.75 eV higher.", "Holes, whose edge lies at Γ: 180 mₑ along c, 3300 along b and 3900 normal to the bc plane, with a harmonic mean of 490. Their density-of-states mass, that of one band with both spins which would hold as many carriers as all their valleys do, is 30.2 mₑ. At the edge's own wavevector, the next band of its spin lies 0.03 eV lower. Among the states within 0.1 eV of the edge, that vertical distance falls to zero. The other spin's edge lies about 2.12 eV lower.", "HSE06 puts the conduction bottom at zone-boundary point k = (0, 1, 0), so the electrons' masses may differ from these.", "HSE06 puts the valence top at zone-boundary point k = (0, 1, 0), so the holes' masses may differ from these.", "The gap of these bands, 2.04 eV, is well under HSE06's, 4.42, so their edges may be other states than the real ones, or have other shapes.", "The conduction band may be cerium's 4f, which r²SCAN misplaces.", "The remaining notes are on the crystal's structure and ground state.", "The magnetic order is undecided, since the lowest states are too close to rank with confidence.", "The gap depends on the order: in r²SCAN+U and on the same k-points, another state, with opposed spins and no net moment, has a gap that is 0.05 eV wider."], "on_the_method": {"known_error": "We have no test on magnets or on bands as narrow as its electrons' and holes', whose masses depend strongly on the functional and the U, and whose real carriers often hop as small polarons."}}, "run_times": {"this_property": ["r²SCAN+U single point with band energies, 5 runs (20 atoms, 160 k-points, spin-polarised): from 23 s (bands at 2 k-points) to 2.1 min (bands at 320 k-points) on 16 vCPUs, summing to 6.7 min.", "BoltzTraP2, band interpolation and Boltzmann transport (20 atoms, 8 bands, 91 irreducible k-points): 4 s on 4 vCPUs (Intel Xeon).", "Together these used 1.8 vCPU-hours."]}}